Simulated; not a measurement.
{"formula": "MnFe3S4", "space_group": "P-43m", "property": "Bader charges", "method": {"name": "r²SCAN, with Bader's analysis of the density", "program": "our DFT code", "known_error": "In our tests on over 100 crystals, our DFT code's and VASP's mean charges of an element differed by 0.01 e in the median, and by about 0.3 e at most, in perchlorates, where our DFT code's match a calculation with all the electrons."}, "notes": ["A Bader charge is not an oxidation state: in a salt it's usually smaller, and in an alloy it also counts how the atoms share the space.", "Our own script averages the atoms' charges, and gives any maximum of the density on a bond between two like atoms of a non-metal or metalloid to those atoms.", "The remaining notes are on the crystal's structure and ground state.", "r²SCAN's large moments can open a gap in a chalcogenide or pnictide of Fe, Co or Ni that is really a metal, as FeSe is, though a real gap may also be over twice as wide.", "r²SCAN can choose the wrong magnetic order, or give one to a crystal that really has none."], "caution": "The crystal's structure or ground state is in some doubt; see the notes after the results.", "structure": {"cell": {"a": 5.416}, "sites": [["Mn", "1a", 0, 0, 0], ["Fe", "3d", 0.5, 0, 0], ["S", "4e", 0.2438, 0.2438, 0.2438]], "relaxed_in": "r²SCAN", "starting_structure": "a calculated one from the Alexandria database"}, "values": {"mean_charges_e": {"Mn": 0.92, "Fe": 0.99, "S": -0.97}, "mean_basin_volumes_Å3": {"Mn": 11.0, "Fe": 12.9, "S": 27.3}}, "ground_state": {"method": "r²SCAN", "program": "our DFT code", "energy_above_hull_meV_per_atom": 98, "magnetic_order": "antiferromagnetic"}, "notes_on_the_results": {"notes": ["The remaining notes are on the crystal's structure and ground state.", "In its magnetic order, a distortion strains the crystal by up to 2.0% and shifts atoms by up to 0.03 Å, which is averaged out in the structure that is given."]}, "run_times": {"this_property": ["Our DFT code, r²SCAN single point with Bader charges (16 atoms, 144 k-points, spin-polarised): 46 s on 16 vCPUs (Intel Xeon)."]}}